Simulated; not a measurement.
{"formula": "Mg2B2O5", "space_group": "P-1", "property": "point defect", "of": {"defect": "Mg vacancy", "site": ["Mg", "2i", 0.2657, 0.6271, 0.8973]}, "method": {"name": "HSE06 supercell at one k-point, with the atoms held where r²SCAN left them after a search in PBEsol, and corrected for its size", "program": "VASP 6.6.1, with our DFT code for the band gap and the permittivities, and pydefect 0.10.1 for the correction", "known_error": "This sort of defect wasn't checked systematically, but donors' levels deeper than 0.1 eV were 0.3 eV from measured ones on average, and anion vacancies' 0.5 eV; it binds localised holes less deeply than our study in r²SCAN, by up to 2 eV in the widest gaps."}, "notes": ["At a charge of 0 or above, the vacancy's holes can bond the anions around it in many ways. So further starting structures brought those anions together, or moved one towards the empty site. The most promising new structures, if any, were also relaxed in r²SCAN, and count where it finds them clearly lower. A still lower one isn't ruled out.", "Only the nearest neighbours are listed, so longer bonds may be left out.", "The remaining notes are on the crystal's structure and ground state.", "The gap in r²SCAN is typically 20 to 30% too narrow, by our tests."], "caution": "Some of these results are doubtful; see the notes after them.", "structure": {"cell": {"a": 3.111, "b": 6.162, "c": 9.202, "alpha": 104.43, "beta": 90.26, "gamma": 92.08}, "sites": [["Mg", "2i", 0.2313, 0.2098, 0.3543], ["Mg", "2i", 0.2657, 0.6271, 0.8973], ["B", "2i", 0.1644, 0.1205, 0.8308], ["B", "2i", 0.1995, 0.6817, 0.3569], ["O", "2i", 0.0632, 0.8618, 0.3001], ["O", "2i", 0.2357, 0.3042, 0.9466], ["O", "2i", 0.2416, 0.4775, 0.2583], ["O", "2i", 0.2708, 0.7249, 0.5053], ["O", "2i", 0.2771, 0.9069, 0.8197]], "relaxed_in": "r²SCAN", "starting_structure": "a measured one from the Crystallography Open Database"}, "values": {"host_band_gap_eV": 7.17, "stable_charges": null, "transition_levels": [{"charges": "+2/-1", "above_valence_band_eV": null, "below_conduction_band_eV": null}, {"charges": "-1/-2", "above_valence_band_eV": 1.57, "below_conduction_band_eV": 5.61}]}, "ground_state": {"method": "r²SCAN", "program": "our DFT code", "energy_above_hull_meV_per_atom": 0, "magnetic_order": "none"}, "notes_on_the_results": {"notes": ["Charges from +4 to −2 were calculated, in a supercell of 108 atoms whose images lie 10.3 Å apart. There, at one mean-value k-point, away from Γ, VASP relaxed 60 defect structures with PBEsol, and then, with r²SCAN, the best at each charge that the defect held. A relaxation stops, often at its first step in the second functional, once it is predicted to gain under 4 meV more in the first or 8 meV in the second, and that gain is counted. One that runs out of steps may have up to 50 meV left. The size correction (after Kumagai and Oba) uses a static permittivity of 6.2 to 7.3 by axis. Of two sites it is on the one that is lowest at a charge of −2, by 0.26 eV in PBEsol. Its other charges were started only there, and on another site its levels may differ.", "VASP then ran HSE06 on five of the defect's structures and on the perfect cell, with the atoms held. Those are the states that were stable in r²SCAN or might become so, and the hybrid hasn't tested any other charge. The valence-band top is the perfect cell's highest level, moved by r²SCAN's step from its k-point to the true top, and the gap of 7.2 eV is HSE06's by our DFT code.", "As the Fermi level rises through the gap, the defect's charge seems to go from +2 to −1, then −2. (+2/−1) isn't settled: at a charge of 0, a further hole may well be held like the one before it, but this method can't show by how much. Whatever that state's energy, the charges +1 and −1 cross 0.63 eV above the valence-band top and 6.55 eV below the conduction-band bottom, so the acceptor level is at least that deep. The charge of +2 may not be stable at all, since the state at a charge of 0 may lie lower. (−1/−2) lies 1.57 eV above the valence-band top and 5.61 eV below the conduction-band bottom.", "Counting from the valence-band top, the study from r²SCAN's energies, in the same gap, has (+3/+2) at 0.07 eV; (+2/0) not settled; (0/−1) not settled; (−1/−2) at 2.65 eV. That study's energy at a charge of −1 isn't plain r²SCAN's, whose self-interaction tends to spread a carrier. The trapped hole's energy is taken from its orbital, as calculated in the same structure without that carrier. Not all of that study's levels are settled.", "At a charge of −2, its 6 nearest O (at first 2.02 to 2.15 Å away) move about 0.2 Å outwards. At a charge of −1, with one unpaired electron and 91% of the atoms' spin on two O, its 6 nearest O (at first 2.02 to 2.15 Å away) move about 0.2 Å outwards. At a charge of +2, one O atom nearby moves 2.0 Å, into the empty site, and then has 2 O at 1.45 to 1.50 Å.", "At a charge of +3, HSE06 leaves a force of 1.7 eV/Å, net of any in the perfect cell, on an atom of a localised state that misses being stable by 0.22 eV, so that state might gain up to some tenths of an eV by relaxing. With self-interaction taken out, the study in r²SCAN traps a hole 2.65 eV from the valence-band top, at a charge of −1. Methods can differ by half an eV or more on such a carrier, even on one structure.", "These further numbers aren't settled. By HSE06's own states, at +3, +2, +1, −1 and −2, (+2/−1) lies 0.64 eV above the valence-band top.", "HSE06 often makes so wide a gap too narrow, by a few tenths of an eV or, in the widest, by over 2 eV, so levels may lie further from one edge or both than is given, and one just inside the true gap may be missed."]}, "run_times": {"this_property": ["Our DFT code, r²SCAN single point (18 atoms, 60 k-points): 12 s on 4 vCPUs (AMD EPYC).", "Our DFT code, HSE06 single point with band energies (18 atoms, 30 k-points, bands at 1 k-point): 47 s on 16 vCPUs (AMD EPYC).", "Our DFT code, r²SCAN single point with band energies (18 atoms, 120 k-points, bands at 4 k-points): 9 s on 16 vCPUs (AMD EPYC).", "Our DFT code, r²SCAN DFPT Γ-point phonons, permittivity and Born charges with their ground state (18 atoms, 60 k-points, further k-points of its own for the field's response): 32 s on 16 vCPUs (AMD EPYC).", "pydefect, finite-size charge corrections, 61 runs: 2 to 8 s each on 4 vCPUs (AMD EPYC), summing to 3.0 min.", "Its runs, timed or not, include those on the perfect crystal, and the semilocal search for the defect's structures."]}}